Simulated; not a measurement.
{"formula": "HfNbSnC", "space_group": "P6_3mc", "property": "plasma frequency and Fermi velocity", "method": {"name": "r²SCAN", "program": "The DFT code and BoltzTraP2 26.3.1", "known_error": "In our tests on 28 metals, its plasma frequencies missed the measured ones by 13% in the median and were mostly too high, most of all in the magnets Fe and FeSn, at 1.7 and 2.6 times the measured."}, "notes": ["BoltzTraP2 interpolated the bands from 320 irreducible k-points. The sums over the Fermi surface are at 300 K, without spin–orbit coupling. The plasma frequency is Drude's, unscreened. All electrons are taken to have one mean free path λ, which isn't calculated. Correlations that make electrons heavier are left out.", "The remaining notes are on the crystal's structure and ground state.", "r²SCAN puts grey tin, the reference for Sn, about 0.1 eV per atom too far below white tin, the metal (against the real difference in Mehl et al., arXiv:2010.07168). So a metal's formation energy can be about 0.1 eV too high for each Sn atom, as our fit to measured intermetallics also finds, with a wide scatter. That changes its energy above the hull only where elemental Sn is a competing phase."], "structure": {"cell": {"a": 3.262, "c": 14.294}, "sites": [["Hf", "2b", "1/3", "2/3", 0], ["Nb", "2b", "1/3", "2/3", 0.3295], ["Sn", "2b", "1/3", "2/3", 0.6687], ["C", "2a", 0, 0, 0.4136]], "relaxed_in": "r²SCAN", "starting_structure": "a calculated one from the Open Quantum Materials Database"}, "values": {"plasma_frequency_eV": 5.0, "rms_fermi_velocity_1e5_m_per_s": 5.2, "resistivity_times_mean_free_path_1e-16_ohm_m2": 12.8, "lowest_plasma_frequency_eV": 3.03, "highest_plasma_frequency_eV": 5.74, "resistivity_times_mean_free_path_along_best_axis_1e-16_ohm_m2": 9.78, "resistivity_times_mean_free_path_along_worst_axis_1e-16_ohm_m2": 34.2}, "ground_state": {"method": "r²SCAN", "program": "dft", "energy_above_hull_meV_per_atom": 18, "magnetic_order": "none"}, "notes_on_the_results": {"notes": ["The plasma frequency is 5.74 eV in the ab plane and 3.03 along c, with a root mean square of 5.00. On their own k-mesh, these sums have 0.58 states per eV and atom at the Fermi level.", "The resistivity times λ is 9.78 × 10⁻¹⁶ Ω m² in the ab plane and 34.2 along c, with a harmonic mean of 12.8."]}, "run_times": {"this_property": ["r²SCAN single point with band energies, 2 runs (8 atoms, 432 k-points): 37 s (bands at 72 k-points) and 50 s (bands at 132 k-points) on 4 vCPUs (Intel Xeon).", "r²SCAN single point with band energies, 3 runs (8 atoms, 432 k-points, bands at 320 k-points): 12 to 53 s each on 16 vCPUs, summing to 87 s.", "BoltzTraP2, band interpolation and Boltzmann transport, 3 runs (8 atoms): from 13 s (8 bands, 72 irreducible k-points) to 18 s (7 bands, 132 irreducible k-points) on 4 vCPUs (Intel Xeon), summing to 45 s.", "Together these used 32 vCPU-minutes."]}}